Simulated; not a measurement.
{"material": "amorphous Zr₄₀Al₃₄Hf₂₆ oxide", "family": "amorphous high-κ oxides", "design": {"base": "Zr", "second": "Hf", "second_percent": 26, "third": "Al", "third_percent": 34, "fourth": null, "fourth_percent": 0, "nitrogen": 0}, "nominal_atomic_percent": {"Al": 12.01, "Hf": 9.19, "O": 64.66, "Zr": 14.13}, "method": "The learned potential PET-MAD-S 1.6 cooled 6 melts of about 100 atoms (starting temperature 4300 to 4500 K) at 94 to 99 K/ps, with its pressure corrected to DFT's, to 45% of their starting temperature, and then to 300 K in a few ps. r²SCAN+rVV10 then relaxed each glass's atoms and volume at 0 K. Springs kept the hot anions from pairing. So fast a quench leaves more disorder than a real glass has, and the composition may really crystallise or unmix. VASP then calculated the cells in r²SCAN+rVV10 at one k-point, without spin. A cell counts as relaxed if no force is over 0.15 eV/Å. A learned potential proposes how the ions follow a strain or a field, and directions in which it slides are pinned. That can leave one cell's modulus a fifth too high. The moduli are Voigt's averages, an upper bound. Neighbours are counted within 1.32 times the cation's usual distance to its three nearest anions, and their means are over the cations. The mean bond length averages each kind of bond's median. The formation energy is from the elements' crystals and molecules, whose runs had their own cutoff and k-meshes, with no correction. The electrons' responses are plain r²SCAN's. The spectrum is of independent electrons on a finer mesh, with the empty bands raised by HSE06's shift. Tauc's line is fitted where α is 30,000 to 200,000 per cm, and no gap is given where it ends well below the cells' lowest transitions. The index is at 633 nm, from ε∞ in a finite field, with that spectrum's dispersion.", "check_against_measurements": {"summary": "Against measurements on dense films and bulk glasses of oxides and oxynitrides, this method's mean error, and its root-mean-square error in a change, were: density 1% low and 5% (45 cases); Young's modulus 18% low and 21% (29 cases); index 1% high and 3% (34 cases); dielectric constant κ 3% low and 37% (76 cases); Tauc gap 13% low and 23% (31 cases, and 1 with no value). Over amorphous materials of all sorts, they were 1% high and 2% for 50 bond lengths, and 1% high and 13% for 53 coordination numbers. No formation energy or thermal conductivity was compared.", "properties": {"density": {"bar": "met", "least_change_taken_as_resolved": "12%"}, "Young's modulus": {"bar": "missed, with an error in a change of 21% (23% among films), against a bar of 11% and 64% for predicting no change", "least_change_taken_as_resolved": "26%"}, "refractive index": {"bar": "missed, with an error in a change of 4.1% among films, against a bar of 3.5% and 19% for predicting no change", "least_change_taken_as_resolved": "7%"}, "dielectric constant κ": {"bar": "missed, with an error in a change of 37% (45% among films), against a bar of 15% and 90% for predicting no change", "least_change_taken_as_resolved": "57%"}, "Tauc gap": {"bar": "missed, with an error in a change of 23%, against a bar of 9% and 39% for predicting no change", "least_change_taken_as_resolved": "26%"}, "mean bond length": {"bar": "missed, with an error in a change of 2.7% among films, against a bar of 2% and 22% for predicting no change", "least_change_taken_as_resolved": "4%"}, "mean coordination number": {"bar": "missed, with an error in a change of 13% (15% among films), against a bar of 10% and 69% for predicting no change", "least_change_taken_as_resolved": "17%"}}}, "known_limit": "In the comparison with measurements, five of nine films with much La or Zr had a calculated κ of 1.6 to 1.8 times the measured one, though two of LaLuO₃ had a third too little. So a rise in κ that comes from adding either may not be real.", "density_g_per_cm3": {"mean": 5.95, "standard_error": 0.042, "cells": 6}, "youngs_modulus_gpa": {"mean": 142.839, "standard_error": 6.523, "cells": 6}, "refractive_index": {"mean": 2.014, "standard_error": 0.008, "cells": 4}, "static_dielectric_constant": {"mean": 17.568, "standard_error": 1.244, "cells": 4}, "tauc_gap_ev": {"mean": 5.368, "standard_error": 0.054, "cells": 4}, "mean_coordination": {"mean": 5.82, "standard_error": 0.065, "cells": 6}, "mean_bond_length_angstrom": {"mean": 2.039, "standard_error": 0.005, "cells": 6}, "formation_energy_ev_per_atom": {"mean": -3.534, "standard_error": 0.005, "cells": 6}, "reuss_lower_bound_on_youngs_modulus_gpa": 128.775, "neighbours": {"Al": {"O": {"number": 4.569, "median_distance_angstrom": 1.801}}, "Hf": {"O": {"number": 6.527, "median_distance_angstrom": 2.112}}, "O": {"Al": {"number": 0.852, "median_distance_angstrom": 1.801}, "Hf": {"number": 0.93, "median_distance_angstrom": 2.112}, "Zr": {"number": 1.399, "median_distance_angstrom": 2.134}}, "Zr": {"O": {"number": 6.429, "median_distance_angstrom": 2.134}}}, "spectrum": {"note": "Near and below the gap it includes the defect states that so fast a quench leaves.", "photon_energy_ev": [4.4, 4.9, 5.4, 5.9, 6.4, 6.9, 7.4, 7.9, 8.4], "epsilon_2": [0.0, 0.002, 0.046, 0.379, 1.311, 2.609, 3.64, 4.335, 4.688]}, "notes_on_the_results": {"remarks": ["HSE06's highest filled and lowest empty levels at Γ, which may be a defect's, lie 5.07, 5.34, 5.06, 5.12 eV apart in the cells. It puts the six levels on each side of the gap 1.16 eV further apart, on average, than r²SCAN does.", "Tauc's line is fitted to the cells' mean r²SCAN spectrum of independent electrons, raised by that much, where α is 30,000 to 200,000 cm⁻¹. α first reaches 10,000 cm⁻¹ at 5.55 eV and 100,000 cm⁻¹ at 6.20 eV.", "The cells' own indices are 2.001, 2.030, 2.027, 1.999, and those cells' mean density is 5.940 g/cm³."]}, "run_times": ["melt and quench on the learned potential PET-MAD-S 1.6 (with VASP's single points, to correct its pressure), 6 runs (99 to 102 atoms): 5,981 to 6,353 s each on 4 vCPUs (AMD EPYC).", "r²SCAN+rVV10 relaxation in VASP, 6 runs (99 to 102 atoms): 266 to 686 s each on 16 vCPUs (AMD EPYC, Intel Xeon).", "r²SCAN response to a field in VASP, 4 runs (99 atoms): 788 to 1,807 s each on 16 vCPUs (AMD EPYC, Intel Xeon).", "r²SCAN+rVV10 force constants in VASP, 4 runs (99 atoms): 469 to 781 s each on 16 vCPUs (AMD EPYC, Intel Xeon).", "r²SCAN+rVV10 elastic constants in VASP, 6 runs (99 to 102 atoms): 662 to 1,732 s each on 16 vCPUs (AMD EPYC, Intel Xeon).", "HSE06 levels in VASP, 4 runs (99 atoms): 210 to 241 s each on 16 vCPUs (AMD EPYC, Intel Xeon).", "r²SCAN optical spectrum in VASP, 4 runs (99 atoms): 498 to 777 s each on 16 vCPUs (Intel Xeon)."]}